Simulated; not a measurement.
{"formula": "Ce2CuPuS5", "space_group": "Cmc2_1", "property": "a calculation that gave no result", "of": {"calculation": "a fit to the energies of spin orders", "settings": {"transition": "Néel"}}, "method": {"name": "a fit to the energies of spin orders, for the crystal as relaxed in r²SCAN", "program": "The DFT code for the ground state"}, "notes": ["The remaining notes are on the crystal's structure and ground state.", "r²SCAN leaves the 4f electron of trivalent Ce at the Fermi level, which can make an insulator a metal. A partly filled 4f shell has several states in r²SCAN, and a calculation can end in one that is up to 0.1 eV per atom above the lowest.", "A partly filled 5f shell has several states in r²SCAN, and a calculation can end in one that is up to 0.1 eV per atom above the lowest, with another gap and another ranking of the magnetic orders.", "r²SCAN puts the filled 5f levels of plutonium too high and the empty ones too low, so the real gap may be much wider than r²SCAN's.", "r²SCAN can choose the wrong magnetic order, or give one to a crystal that really has none."], "caution": "The crystal's structure or ground state is in some doubt; see the notes after the results.", "structure": {"cell": {"a": 3.964, "b": 16.6, "c": 12.061}, "sites": [["Ce", "4a", 0, 0.1183, 0], ["Ce", "4a", 0, 0.1137, 0.3463], ["Cu", "4a", 0, 0.4539, 0.0734], ["Pu", "4a", 0, 0.1774, 0.6814], ["S", "4a", 0, 0.0127, 0.661], ["S", "4a", 0, 0.298, 0.344], ["S", "4a", 0, 0.3183, 0.0166], ["S", "4a", 0, 0.3437, 0.6734], ["S", "4a", 0, 0.4913, 0.402]], "relaxed_in": "r²SCAN", "starting_structure": "a calculated one from the Alexandria database"}, "ground_state": {"method": "r²SCAN", "program": "dft", "energy_above_hull_meV_per_atom": 25, "magnetic_order": "antiferromagnetic"}, "notes_on_the_results": {"notes": ["The calculation in r²SCAN gave no ordering temperature. The couplings were to be fitted to the energies of collinear orders. 13 runs were made, in cells of up to 36 atoms, of which 7 are left out, for moments that changed their sizes or directions. The k-meshes have 60 to 120 points. The order's distortion, which is averaged out of the structure, is left out of these runs too. It lowers the calculated order, so the model can understate that order's stability and its ordering temperature. That leaves too few to fix the couplings, so there are no values. Spins that turn over or change size with their order don't follow a Heisenberg model.", "The remaining notes are on the crystal's structure and ground state.", "The ground state's moments on plutonium are the spins alone, without the orbital moments that spin–orbit coupling brings. The real moments on plutonium, and their order, may be quite different, or they may vanish.", "In its magnetic order, a distortion shifts atoms by up to 0.02 Å, which is averaged out in the structure that is given.", "A further run with spin–orbit coupling ended with markedly other moments than the ground state's, which may or may not be the coupling's doing."]}, "run_times": {"this_calculation": ["r²SCAN single point, 9 runs (spin-polarised): from 7.5 min (18 atoms, 120 k-points) to 36 min (36 atoms, 60 k-points) on 16 vCPUs, summing to 2.4 h.", "r²SCAN single point, 4 runs (36 atoms, 60 k-points, spin-polarised): 27 to 95 min each on 32 vCPUs, summing to 3.7 h.", "r²SCAN single point, with its SCF unconverged, 6 runs (spin-polarised): from 3.6 min (18 atoms, 120 k-points) to 32 min (36 atoms, 60 k-points) on 16 vCPUs (AMD EPYC), summing to 1.7 h.", "Together these used 182 vCPU-hours."]}}